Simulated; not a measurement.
{"formula": "Mg3WO6", "space_group": "R-3", "property": "point defect", "of": {"defect": "interstitial O"}, "method": {"name": "r²SCAN supercell at one k-point, searched from several starting structures in PBEsol, corrected for its size, and set against HSE06's band edges", "program": "VASP 6.6.1, with our DFT code for the band edges and the permittivity, and pydefect 0.10.1 for the correction"}, "notes": ["Charges from +2 to −2 were calculated, in a supercell of 80 atoms whose images lie 10.2 Å apart. There, at one mean-value k-point, away from Γ, VASP relaxed 16 defect structures with PBEsol, and then, with r²SCAN, the best at each charge that the defect held. A relaxation stops, often at its first step in the second functional, once it is predicted to gain under 4 meV more in the first or 8 meV in the second, and that gain is counted. One that runs out of steps may have up to 50 meV left. The size correction (after Kumagai and Oba) uses a static permittivity of 15 to 22 by axis.", "The remaining notes are on the crystal's structure and ground state.", "In a wide-gap oxide of Ti, V, Nb, Ta, Mo or W, the gap in r²SCAN is typically 0 to 15% below the measured edge of absorption, by our tests.", "With spin–orbit coupling a gap in r²SCAN is usually too narrow, so it needn't be nearer the real one than the gap without."], "caution": "Some of these results are doubtful; see the notes after them.", "values": {"host_band_gap_eV": 4.81, "stable_charges": [2, 1, 0, -2], "transition_levels": [{"charges": "+2/+1", "above_valence_band_eV": 0.86, "below_conduction_band_eV": 3.94}, {"charges": "+1/0", "above_valence_band_eV": 1.41, "below_conduction_band_eV": 3.4}, {"charges": "0/-2", "above_valence_band_eV": 2.73, "below_conduction_band_eV": 2.08}], "formation_energy_with_fermi_level_at_valence_band_top_eV": {"+2": 0.36, "+1": 1.22, "0": 2.63, "-2": 8.09}, "formation_energy_with_fermi_level_in_mid_gap_eV": 2.63, "growth_for_these_energies": {"favours_the_defect": "most", "chemical_potentials_from_elements_at_0_K_eV": {"O": -1.1}, "in_equilibrium_with": ["the phases into which the crystal would decompose, in its place", "O₂ gas at 1000 K and 1 bar"]}, "opposite_growth": {"chemical_potentials_from_elements_at_0_K_eV": {"O": -3.33}, "in_equilibrium_with": ["the phases into which the crystal would decompose, in its place", "elemental W", "solid MgO from the Materials Project", "solid MgWO₄ from the Materials Project"], "adds_to_formation_energy_eV": 2.23}, "unpaired_electrons": {"+2": 0, "+1": 1, "0": 0, "-2": 0}}, "structure": {"cell": {"a": 8.619, "c": 10.155}, "sites": [["Mg", "18f", 0.0423, 0.2698, 0.2075], ["W", "3a", 0, 0, 0], ["W", "3b", 0, 0, 0.5], ["O", "18f", 0.0211, 0.1862, 0.8859], ["O", "18f", 0.0248, 0.1979, 0.3974]], "relaxed_in": "r²SCAN", "starting_structure": "a calculated one from the Alexandria database"}, "ground_state": {"method": "r²SCAN", "program": "our DFT code", "energy_above_hull_meV_per_atom": 33, "magnetic_order": "none"}, "notes_on_the_results": {"notes": ["Aligned by the mean electrostatic potential, HSE06's valence-band top lies 0.76 eV below r²SCAN's, and its conduction-band bottom 0.40 eV above r²SCAN's, whose gap is 3.65 eV with the supercell's settings. These values leave out spin–orbit coupling, which narrows the ground state's gap by 0.10 eV. Unless it is said below, a deep level stays put while those edges move, so its depth changes by that edge's shift.", "The level (0/−2) takes more than one electron at once (negative U), and there the charge −1 lies 0.26 eV higher with its hole self-trapped (and its self-interaction taken out).", "At a charge of −2, it has 1 W at 1.91 Å and 3 Mg at 2.05 Å. At a charge of 0, it has 1 O at 1.48 Å. At a charge of +1, with one unpaired electron and 80% of the atoms' spin on two O, it has 1 O at 1.34 Å, and one O atom has moved 0.8 Å away from it. At a charge of +2, it has 2 O at 1.48 Å.", "These energies put the crystal 33 meV per atom above its competing phases of other formulas, so it is taken as level with them, which narrows the chemical potentials' range or fixes them. From its element at 0 K, whatever else that would form, it costs 1.10 eV less.", "The following capture's numbers are only for information, and aren't settled, since one of its two states is never stable. At a charge of −1 the defect can capture an electron from the conduction-band bottom, which frees 2.33 eV. The atoms then move, by 2.5 amu^½ Å in mass-weighted distance, and give 1.41 eV to phonons, so the emission peaks at 0.92 eV. Of that relaxation, 0.38 eV is the correction for the cell's size, mostly for the ions' polarisation beyond it. The motion and its forces are only those within the cell. By the forces that set off that motion, the phonons' mean energy is 66 meV, and so the Huang–Rhys factor is 21. That makes the band 0.72 eV wide at half its height in the cold, and 0.78 eV at 300 K. The two states' parabolas cross 0.15 eV up, which is the classical barrier to capture without light. Any error in HSE06's gap passes into these energies. This capture is at the level (−1/−2), 2.47 eV above the valence-band top and 2.33 eV below the conduction-band bottom. That isn't among the levels above, since the state at a charge of −1 misses being stable by 0.26 eV where it comes nearest. In that state the hole traps itself. It is shared by two O, which close from 2.34 to 2.07 Å and hold 41% and 39% of its orbital.", "With the Fermi level at the valence-band top, the formation energy is 5.62 eV at a charge of −1. By these runs that charge is never stable.", "O₂ is taken as no richer than at 1000 K and 1 bar, and all else is at 0 K. With the Fermi level less than 0.76 eV below the conduction-band bottom its energy is below zero, so it would form until it had pushed the Fermi level back.", "By this method, the last hole at a charge of +2 is bound hardly more deeply, if at all, than one that traps itself in the perfect crystal, which gains 1.02 eV with its self-interaction avoided. So it may belong or pass to the host, and that charge may not be stable. Each charge's spin was chosen at a k-point that splits degenerate levels, and in PBEsol unless another came close there, so a higher one may be the true one. Only its likeliest places were calculated, so a lower one may have been missed. Only the nearest neighbours are listed, so longer bonds may be left out. In such a compound of W, HSE06's gap may be too wide as well as too narrow, and the levels' depths err with it. The edges' error also passes into the formation energies of charged states, and of those with a shallow or localised carrier."], "on_the_method": {"known_error": "This sort of defect wasn't checked systematically, but donors' levels deeper than 0.1 eV were 0.4 eV from measured ones on average, and anion vacancies' 0.6 eV; formation energies were 0.5 eV off for Schottky and Frenkel pairs, nearly all in halides, and a like calculation of neutral oxygen vacancies was 0.8 eV off."}}, "run_times": {"this_property": ["Our DFT code, r²SCAN single point (20 atoms, 54 k-points): 12 s on 4 vCPUs (AMD EPYC).", "Our DFT code, HSE06 single point with band energies (20 atoms, 3×3×3 k-mesh, bands at 5 k-points): 60 s on 16 vCPUs (AMD EPYC).", "Our DFT code, r²SCAN single point with band energies (20 atoms, 108 k-points, bands at 4 k-points): 12 s on 4 vCPUs (AMD EPYC).", "Our DFT code, r²SCAN DFPT Γ-point phonons, permittivity and Born charges with their ground state (20 atoms, 54 k-points, further k-points of its own for the field's response): 34 s on 16 vCPUs (AMD EPYC).", "pydefect, finite-size charge corrections, 22 runs: 2 to 4 s each on 4 vCPUs, summing to 52 s.", "Its runs, timed or not, include those on the perfect crystal, and any on an element, but not those behind its hull of competing phases."]}}